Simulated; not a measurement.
{"material": "amorphous Hf₅₄Zr₃₃Al₁₃ oxide", "nominal_atomic_percent": {"Al": 4.43, "Hf": 18.4, "O": 65.93, "Zr": 11.24}, "how_its_cells_were_made": "The learned potential PET-MAD-S 1.6 cooled 6 melts of about 98 atoms (starting temperature 4200 to 4500 K) at 93 to 99 K/ps, with its pressure corrected to DFT's, to 45% of their starting temperature, and then to 300 K in a few ps. VASP, in r²SCAN+rVV10 without spin, then relaxed each glass's atoms and volume at 0 K. Springs kept the hot anions from pairing. So fast a quench leaves more disorder than a real glass has, and the composition may really crystallise or unmix.", "cell": "Number 3 of 6. One cell's values scatter about the glass's.", "atoms_in_the_cell": {"Al": 4, "Hf": 18, "O": 64, "Zr": 11}, "structure": {"method": "A learned potential's quench, last relaxed in r²SCAN+rVV10 by our DFT code.", "cubic_cell_side_angstrom": 10.642, "positions_angstrom": {"Al": [[6.35, 9.06, 2.8], [5.21, 2.77, 5.01], [1.97, 3.0, 4.14], [4.18, 9.89, 1.42]], "Hf": [[9.18, 3.87, 0.24], [3.01, 1.32, 6.42], [6.09, 9.34, 10.05], [9.56, 9.23, 2.06], [9.46, 10.26, 9.71], [8.14, 6.36, 2.68], [4.32, 8.92, 6.75], [2.09, 9.85, 9.26], [1.2, 1.37, 1.35], [0.81, 6.11, 3.41], [9.35, 3.87, 4.52], [6.02, 4.37, 0.5], [7.83, 9.18, 5.39], [7.27, 1.41, 2.49], [6.05, 6.06, 4.99], [0.68, 6.84, 10.29], [6.84, 0.88, 7.32], [10.11, 0.7, 4.79]], "O": [[3.74, 2.66, 8.11], [1.49, 1.36, 4.69], [0.4, 0.02, 2.72], [0.73, 4.2, 4.39], [4.52, 7.3, 5.55], [4.12, 5.66, 7.8], [7.65, 8.29, 1.81], [6.86, 6.15, 6.95], [7.89, 9.04, 9.36], [8.92, 2.01, 3.59], [9.71, 4.98, 2.85], [0.93, 6.75, 5.39], [10.45, 3.41, 9.19], [4.55, 8.86, 2.95], [7.02, 7.78, 4.17], [2.92, 0.22, 2.21], [8.48, 0.3, 6.17], [8.21, 4.54, 8.9], [10.38, 2.62, 1.15], [5.22, 1.48, 6.24], [5.88, 5.75, 9.61], [7.76, 5.17, 4.33], [9.37, 4.78, 6.47], [4.49, 3.03, 0.9], [0.8, 0.28, 10.38], [2.49, 7.88, 7.17], [2.23, 5.24, 9.77], [7.23, 2.88, 7.06], [0.28, 9.56, 8.32], [8.77, 0.1, 0.95], [1.39, 1.71, 7.52], [4.7, 8.18, 0.59], [5.32, 4.37, 5.78], [9.03, 7.91, 6.46], [1.83, 6.02, 1.62], [2.37, 8.02, 9.98], [7.44, 2.82, 0.98], [6.09, 2.54, 3.54], [9.94, 2.41, 5.89], [5.9, 0.47, 9.08], [10.13, 5.54, 0.34], [3.68, 10.57, 10.45], [1.84, 4.53, 6.89], [4.24, 5.59, 0.86], [6.23, 9.62, 6.6], [5.9, 3.2, 9.47], [9.93, 7.39, 2.9], [3.34, 10.47, 7.84], [10.35, 8.52, 0.29], [2.96, 5.67, 3.99], [3.48, 10.19, 5.34], [0.71, 9.72, 5.42], [7.68, 5.33, 1.08], [8.65, 1.17, 8.67], [9.19, 9.67, 4.02], [2.04, 8.03, 3.18], [2.1, 2.98, 2.41], [5.93, 10.42, 1.31], [3.46, 2.81, 4.99], [5.59, 6.07, 3.0], [4.95, 8.34, 8.65], [6.85, 10.43, 3.75], [2.33, 2.5, 10.4], [10.58, 6.83, 8.42]], "Zr": [[4.39, 1.84, 9.83], [2.79, 6.02, 6.07], [5.89, 4.51, 7.87], [2.2, 9.88, 3.83], [0.43, 8.24, 6.72], [1.75, 3.42, 8.49], [9.19, 2.93, 7.68], [3.82, 6.92, 2.5], [4.04, 6.69, 9.58], [2.72, 4.2, 0.92], [8.76, 6.14, 7.7]]}}, "density": {"method": "The volume that VASP's r²SCAN+rVV10 gave after the learned potential's quench.", "known_error": "It was 4% from the measured density (root mean square) in 45 oxide glasses and dense films.", "g_per_cm3": 7.37}, "thermal_conductivity": {"method": "Calculated by the harmonic theory of Allen and Feldman, in r²SCAN+rVV10 without spin, by our plane-wave PAW DFT code. That relaxed the cell's atoms again at its volume, to 0.003 eV/Å, and found its force constants by perturbation theory, at 500 eV and Γ. They were interpolated to 4×4×4 wavevectors, with the long-ranged forces of the Born charges. A mode's diffusivity sums its couplings to the others by the heat flux, and we gave that sum's delta function a Gaussian's standard deviation of 1.2 meV, which is four spacings of the lower half of the modes. The modes have Bose–Einstein statistics, and the structure is frozen at every temperature. Anharmonicity, the long free paths of sound waves, any electrons' heat and a film's interfaces are left out.", "known_error": "It usually reads low, and it failed its check on films. For about 55 bulk oxide glasses at room temperature, it gave a median 0.8 of the measured value, and 0.65 to 1.1 for eight in ten. About a quarter of those were measured as diffusivities, which we multiplied by our own heat capacities. For 19 oxide and nitride films the median was 0.8 too, but that range was 0.5 to 1.6, and it predicted the changes between one laboratory's films no better than assuming none. In–Zn and In–Ga–Zn oxides read 0.45 to 0.75, and no oxide of Hf or Zr could be checked. Other temperatures are nearly unchecked, and the cold values can be much lower still, as Si₃N₄'s was at 100 K.", "at_300_k_w_per_m_k": 0.857, "along_x_y_and_z_at_300_k_w_per_m_k": [0.926, 0.841, 0.805], "by_temperature_w_per_m_k": {"100 K": 0.406, "150 K": 0.573, "200 K": 0.699, "250 K": 0.791, "300 K": 0.857, "400 K": 0.94, "500 K": 0.987, "600 K": 1.01}}, "dielectric_response": {"method": "Perturbation theory in r²SCAN+rVV10 by our DFT code, on a shifted 2×2×2 mesh, with the ions' part from the harmonic modes at Γ. One soft mode can dominate that part in a cell.", "known_error": "These weren't themselves checked against measurements. In 356 oxide cells both constants were a median 2% above those of a method in VASP, whose static constant erred by about 25% against measured oxides. That one was 1.6 to 1.8 times too high for five of nine films with much La or Zr, and only 0.4 to 0.6 of the four highest measured constants, those of Nb₂O₅, SrTa₂O₆, LaLuO₃ and a bismuth borate.", "electronic_dielectric_constant": 4.27, "static_dielectric_constant": 21.0, "mean_born_charges_e": {"Al": 3.01, "Hf": 5.09, "O": -2.48, "Zr": 4.98}}, "run_times": ["r²SCAN+rVV10 relaxation, perturbation theory with a field and Allen–Feldman sums in our DFT code (97 atoms): 701 s on 16 vCPUs (AMD EPYC)."]}